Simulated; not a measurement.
{"formula": "ScAs3S6", "space_group": "P2_1/m", "property": "surface energy and band edges", "of": {"face": "(0 0 1)", "termination": "S (out of AsS2), with AsS (out of AsS2) at 1.49 Å and As at 3.15 Å beneath it as cut"}, "method": {"name": "r²SCAN+rVV10 on a slab, with HSE06 for the band edges that are marked so", "program": "dft", "known_error": "In our tests on ten faces, ionisation energies were on average 0.4 eV off in HSE06 and 0.8 in r²SCAN, and up to 1.1 and 1.7 too low (MgO), and seven faces' affinities 0.3 and 0.4 eV off on average, and up to 0.9 and 1.2; the surface energy is untested."}, "notes": ["Layers, chains or molecules can stay where the learned potential left them, with forces under the limit, so the outer atoms' moves are unsure.", "The cut isn't flat, but goes round some atoms.", "The cut breaks no bond between nearest neighbours.", "The slab is bare and stoichiometric. A learned potential (PET-OMat) chose its cut and starting positions, from which r²SCAN+rVV10 relaxed it, with its middle held. A reconstruction may have been missed."], "caution": "Some of these results are doubtful; see the notes after them.", "values": {"surface_energy_J_per_m2": 0.22, "ionisation_energy_eV": 5.63, "electron_affinity_eV": 4.87, "ionisation_energy_hse06_eV": 5.9, "electron_affinity_hse06_eV": 4.64, "gap_at_face_eV": 0.75, "tensile_surface_stress_averaged_over_directions_N_per_m": 0.3, "outer_atoms_move_out_from_slab_middle_A": {"S": 0.09}}, "structure": {"cell": {"a": 10.921, "b": 3.531, "c": 11.407, "beta": 101.94}, "sites": [["Sc", "2e", 0.1827, 0.25, 0.0266], ["As", "2e", 0.3308, 0.25, 0.426], ["As", "2e", 0.6021, 0.25, 0.1546], ["As", "2e", 0.9607, 0.25, 0.72], ["S", "2e", 0.1191, 0.25, 0.4318], ["S", "2e", 0.2558, 0.25, 0.7905], ["S", "2e", 0.6226, 0.25, 0.4379], ["S", "2e", 0.6296, 0.25, 0.9642], ["S", "2e", 0.7835, 0.25, 0.7922], ["S", "2e", 0.9636, 0.25, 0.1042]], "relaxed_in": "r²SCAN+rVV10", "starting_structure": "a guess, made by putting other elements into a known structure and scaling its cell", "slab": {"atoms": 40, "thickness_A": 22.3, "surface_cell": {"a": 3.53, "b": 10.92, "gamma": 90.0}}}, "ground_state": {"method": "r²SCAN+rVV10", "program": "dft", "energy_above_hull_meV_per_atom": 63, "magnetic_order": "none"}, "notes_on_the_results": {"notes": ["The surface stress isn't converged with thickness: a thinner slab gives 0.9 N/m.", "The remaining notes are on the crystal's structure and ground state.", "At its size, the gap in r²SCAN+rVV10 is typically 20 to 40% too narrow, by our tests, and can be under half the real one."]}, "run_times": {"this_property": ["The learned potential PET-OMat, first guess at the structure, which DFT may not use (20 atoms): 10 s on 4 vCPUs (Intel Xeon).", "The learned potential PET-OMat, screening and relaxations of candidate slabs, 3 runs (at most 128 atoms): from 49 s (1 face) to 5.3 min (13 faces) on 16 vCPUs (Intel Xeon), summing to 7.5 min.", "r²SCAN+rVV10 relaxation in a fixed cell, 6 runs (cell with vacuum): from 22 s (20 atoms, 21 k-points, 8 steps) to 65 s (60 atoms, 14 k-points, 9 steps) on 16 vCPUs (AMD EPYC), summing to 4.1 min.", "r²SCAN+rVV10 single point, 11 runs: from 9 s (20 atoms, 64 k-points) to 41 s (60 atoms, 16 k-points, cell with vacuum) on 16 vCPUs (AMD EPYC), summing to 3.7 min.", "r²SCAN+rVV10 single point (20 atoms, 10 k-points, cell with vacuum): 18 s on 4 vCPUs (AMD EPYC).", "r²SCAN+rVV10 single point with band energies, 4 runs: from 8 s (20 atoms, 48 k-points, bands at 1 k-point) to 71 s (60 atoms, 24 k-points, bands at 23 k-points, cell with vacuum) on 16 vCPUs (AMD EPYC), summing to 3.0 min.", "r²SCAN+rVV10 single point with band energies (20 atoms, 32 k-points, bands at 1 k-point): 17 s on 4 vCPUs (AMD EPYC).", "HSE06 single point with band energies (20 atoms, 32 k-points, bands at 3 k-points): 31 s on 32 vCPUs (AMD EPYC).", "HSE06 single point, 3 runs (10 k-points, cell with vacuum): from 30 s (20 atoms) to 1.9 min (40 atoms) on 16 vCPUs (AMD EPYC), summing to 4.3 min.", "Together these used 6.4 vCPU-hours.", "These runs were for 3 cuts of its faces together."]}}